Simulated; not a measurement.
{"formula": "BaAuZn2Ga", "space_group": "Imm2", "property": "optical response and colour of a metal", "method": {"name": "r²SCAN", "program": "dft", "known_error": "In our tests on 21 metals, its reflectance near 633 nm missed the measured one by 4 percentage points in the median, but by 19 to 28 in copper, TiN and AuAl₂, and in an earlier test by 38 in VN."}, "notes": ["The spectrum is that of independent particles, without local fields or spin–orbit coupling. The free electrons' damping isn't calculated, but taken as 0.1 eV. The transitions between bands are smeared by 0.1 eV, and their lifetimes, which would smooth peaks and dips, are left out.", "A reflectance is a flat surface's at normal incidence, and the colour is that of its mirror reflection in daylight. They and ε are means over polarisations. The film is free-standing and has that mean ε, and the sunlight is AM1.5G. The sphere is far smaller than the wavelength, and a value for a range is a mean over photon energy. The dip is the lowest clear local minimum from 390 to 750 nm, and its place is only rough.", "r²SCAN puts the filled d bands of Au too high, so any transitions from them begin too low, in a true metal by some tenths of an eV.", "The lowest plasmon is taken as the first energy at which ε₁ rises through zero with an ε₂ under 2, or under 5 if that zero is sharp. The strongest peak of energy loss can lie far higher. Over 8 eV ε₁ often grazes zero, so the plasmon can be many eV wide, and another zero could have counted. Its energy hasn't been tested against measurement."], "values": {"unscreened_plasma_energy_of_free_electrons_eV": 4.44, "least_unscreened_plasma_energy_over_polarisations_eV": 4.15, "polarisation_of_plasmon_and_onset": "none, as they are those of the mean ε", "lowest_plasmon_eV": 10.6, "interband_onset_eV": null, "reflectance_percent": {"450 nm": 62, "550 nm": 60, "633 nm": 71, "650 nm": 71}, "permittivity_at_633_nm": {"ε1": -14, "ε2": 17}, "dip_in_reflectance": {"wavelength_nm": 550, "reflectance_percent": 60}, "interband_ε2": {"0.5 eV": 57, "0.75 eV": 39, "1 eV": 50, "1.25 eV": 33, "1.5 eV": 26, "2 eV": 16, "3 eV": 6.6, "5 eV": 6.0}, "plasmonic_quality_−ε1/ε2_at_633_nm": 0.78, "colour_CIELAB": {"L*": 84, "a*": 3, "b*": 2, "C*": 4}, "sunlight_absorbed_by_an_opaque_piece_percent": 34, "daylight_through_a_10_nm_film_percent": 28, "width_of_hyperbolic_range_eV": 0.0, "absorption_of_a_small_sphere_in_water_um2_per_um3": {"400 to 700 nm": 24, "700 to 1350 nm": 4.2}, "mean_interband_ε2_from_800_to_2500_nm": 41}, "structure": {"cell": {"a": 4.677, "b": 4.718, "c": 10.167}, "sites": [["Ba", "2a", 0, 0, 0], ["Au", "2b", 0, 0.5, 0.2544], ["Zn", "2a", 0, 0, 0.63], ["Zn", "2b", 0, 0.5, 0.7519], ["Ga", "2a", 0, 0, 0.3692]], "relaxed_in": "r²SCAN", "starting_structure": "a calculated one from the Alexandria database"}, "ground_state": {"method": "r²SCAN", "program": "dft", "energy_above_hull_meV_per_atom": 81, "magnetic_order": "none"}, "notes_on_the_results": {"notes": ["The free electrons' plasma energy is 4.44 eV (4.6 along a, 4.6 along b and 4.2 along c). With the transitions between bands, the lowest plasmon lies at 10.60 eV, where the mean ε₁ rises through zero and ε₂, with the free electrons' part, is 1.1. By axis, the lowest plasmons are: none under 8 eV (a zero at 0.91 eV is too damped) along a, none under 8 eV (a zero at 0.78 eV is too damped) along b and 3.09 eV along c.", "Up to 8 eV, the mean ε₂ of the transitions between bands has a local peak of 58 at 0.5 eV. It is already over 1 at 0.3 eV, the lowest energy that is looked at, so no onset is given. A clear window, in which it stays under 1 just above the plasmon, is looked for only where the plasmon lies under 5 eV.", "At 633 nm, depending on the polarisation, it reflects 69% along a, 70% along b and 73% along c, a contrast of 4 points.", "The absorption of a small sphere of it in water has no strong, clear peak between 0.5 and 5 eV, but rises to 85 μm² per μm³ by 5 eV. The sphere's plasmon needs ε₁ near −3.5 and a small ε₂.", "From 3.09 eV to 3.71 eV, ε₁ is negative for one polarisation and positive for another, and that is the widest of several such stretches. But to count as hyperbolic it has to be larger in size than ε₂ in both, and no such range is 0.05 eV wide. Within that stretch it comes nearest at 3.32 eV, where ε is −3.9 + 8.4i along a, −5.2 + 7.1i along b and 2.0 + 5.4i along c."]}, "run_times": {"this_property": ["r²SCAN single point with independent-particle optics (5 atoms, 600 k-points, 72 bands, k·p interpolation between the k-points): 95 s on 4 vCPUs (Intel Xeon)."]}}